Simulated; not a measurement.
{"formula": "BaLaAlSe4", "space_group": "P2_1/m", "property": "Bader charges", "method": {"name": "r²SCAN+rVV10, with Bader's analysis of the density", "program": "our DFT code", "known_error": "In our tests on over 100 crystals, our DFT code's and VASP's mean charges of an element differed by 0.01 e in the median, and by about 0.3 e at most, in perchlorates, where our DFT code's match a calculation with all the electrons."}, "notes": ["A Bader charge is not an oxidation state: in a salt it's usually smaller, and in an alloy it also counts how the atoms share the space.", "Our own script averages the atoms' charges, and gives any maximum of the density on a bond between two like atoms of a non-metal or metalloid to those atoms.", "The remaining notes are on the crystal's structure and ground state.", "The gap in r²SCAN+rVV10 is typically 20 to 30% too narrow, by our tests."], "structure": {"cell": {"a": 6.908, "b": 6.964, "c": 8.811, "beta": 107.99}, "sites": [["Ba", "2e", 0.241, 0.25, 0.4353], ["La", "2e", 0.2715, 0.25, 0.9454], ["Al", "2e", 0.7236, 0.25, 0.8129], ["Se", "2e", 0.9174, 0.25, 0.6347], ["Se", "2e", 0.9217, 0.25, 0.0836], ["Se", "4f", 0.4904, 0.5088, 0.764]], "relaxed_in": "r²SCAN+rVV10", "starting_structure": "a calculated one from the Alexandria database"}, "values": {"mean_charges_e": {"Ba": 1.5, "La": 1.88, "Al": 2.24, "Se": -1.4}, "mean_basin_volumes_Å3": {"Ba": 27.8, "La": 22.2, "Al": 5.6, "Se": 36.5}}, "ground_state": {"method": "r²SCAN+rVV10", "program": "our DFT code", "energy_above_hull_meV_per_atom": 8, "magnetic_order": "none"}, "run_times": {"this_property": ["Our DFT code, r²SCAN+rVV10 single point with Bader charges (14 atoms, 96 k-points): 16 s on 16 vCPUs (AMD EPYC)."]}}